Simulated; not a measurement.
{"formula": "Ti3Al4C6", "space_group": "R-3m", "property": "relaxed structure and formation energy", "method": {"name": "r²SCAN", "program": "dft", "known_error": "On alloys and other crystals with few anions or none in our tests, it missed measured formation enthalpies by 0.05 eV per atom and volumes by 1.5% on average. Its competing phases and elements may have used any of our builds. Put on one zero, their energies agreed within 0.13 meV per atom in nine of ten, but about one magnetic run in fifty ended in another state."}, "notes": ["A learned potential took the relaxation's first steps, and DFT finished it. No distortion of lower symmetry was looked for, except any that an order of spins or orbitals brings, so the crystal may be unstable against one.", "The hull is built from a list of measured and predicted phases of these elements, in the same method. Most of those were relaxed by a learned potential and then loosely by DFT, which in a few left the potential's cell as it was.", "In our tests the cohesive energies of 22 transition metals missed by 0.4 eV per atom on average, and a compound carries its elements' errors in proportion.", "The states at the Fermi level are averaged over about 0.1 eV.", "A label such as Ti1 counts that element's sites, in the structure's order.", "The formation energy is relative to ω-Ti (lower in r²SCAN than its usual form), fcc Al and graphite.", "Our list of phases has no other structure of this formula, so none was compared."], "values": {"formation_energy_eV_per_atom": -0.496, "energy_above_hull_meV_per_atom": 75, "cohesive_energy_eV_per_atom": 6.2, "band_gap_eV": 0.0, "states_at_fermi_level_per_eV_per_atom": 0.16, "unenhanced_sommerfeld_coefficient_mJ_per_K2_per_mol_of_atoms": 0.38, "density_g_per_cm3": 3.83, "volume_Å3_per_atom": 10.8, "magnetic_order": "none", "dimensions_of_bonding": 3, "is_polar": false, "nearest_neighbours_Å": {"Al–C": 1.89, "Ti–C": 2.21}, "neighbours": {"Ti1": "6 C at 2.22 Å and 12 Ti (6 at 3.06 and 6 at 3.21 Å) [TiC₆ octahedron]", "Ti2": "6 C (3 at 2.21 and 3 at 2.25 Å), 3 Al at 2.87 Å and 9 Ti (3 at 3.06 and 6 at 3.21 Å) [TiC₆ octahedron]", "Al1": "4 C (3 at 1.89 and 1 at 2.22 Å) and 3 Al at 2.63 Å [AlC₄ tetrahedron, uneven bonds, angles 101 to 117°]", "Al2": "4 C (1 at 1.94 and 3 at 2.07 Å) and 3 Ti at 2.87 Å [AlC₄ tetrahedron, angles 102 to 116°]", "C1": "3 Al at 2.07 Å and 3 Ti at 2.25 Å", "C2": "5 Al (3 at 1.89, 1 at 1.94 and 1 at 2.22 Å)", "C3": "6 Ti (3 at 2.21 and 3 at 2.22 Å)"}, "lowest_mixture_of_other_formulas": [{"formula": "Al4C3", "space_group": "R-3m", "share_of_atoms": 0.538, "formation_energy_eV_per_atom": -0.22, "structure_is_from": "the Materials Project"}, {"formula": "TiC", "space_group": "Fm-3m", "share_of_atoms": 0.462, "formation_energy_eV_per_atom": -0.98, "structure_is_from": "the Materials Project"}], "energy_above_that_mixture_meV_per_atom": 75}, "structure": {"cell": {"a": 3.214, "c": 47.064}, "sites": [["Ti", "3a", 0, 0, 0], ["Ti", "6c", 0, 0, 0.385], ["Al", "6c", 0, 0, 0.1469], ["Al", "6c", 0, 0, 0.2351], ["C", "6c", 0, 0, 0.0789], ["C", "6c", 0, 0, 0.1939], ["C", "6c", 0, 0, 0.3073]], "relaxed_in": "r²SCAN", "before_relaxation": {"source": "a guess, made by putting other elements into another crystal's structure, and relaxing or resizing it with learned potentials", "space_group": "R-3m", "cell": {"a": 3.22, "c": 47.291}, "sites": [["Ti", "3a", 0, 0, 0], ["Ti", "6c", 0, 0, 0.3855], ["Al", "6c", 0, 0, 0.147], ["Al", "6c", 0, 0, 0.2348], ["C", "6c", 0, 0, 0.079], ["C", "6c", 0, 0, 0.1937], ["C", "6c", 0, 0, 0.3071]]}}, "notes_on_the_results": {"notes": ["Through its 6 C, Ti1 shares edges with 12 Ti, and corners with 6 Ti (Ti–C–Ti 180°). Through its 6 C, Ti2 shares edges with 9 Ti and 3 Al, and corners with 3 Ti (Ti–C–Ti 180°) and 3 Al. Through its 4 C, Al1 shares edges with 3 Al, and corners with 10 Al (Al–C–Al 101 to 180°). Through its 4 C, Al2 shares edges with 3 Ti, and corners with 3 Ti and 10 Al (Al–C–Al 101 to 180°).", "The relaxed crystal is itself among the listed phases, one built by analogy.", "No moments survive from a start with parallel spins.", "Its electrons could fill whole bands, but these overlap the next by at least 1.32 eV."]}, "run_times": {"relaxation_and_ground_state": ["The learned potential PET-MAD, first guess at the structure, which DFT may not use (13 atoms): 14 s on 4 vCPUs (AMD EPYC).", "r²SCAN single point, 4 runs (13 atoms): from 7 s (100 k-points, spin-polarised) to 15 s (675 k-points) on 4 vCPUs (AMD EPYC), summing to 40 s.", "r²SCAN relaxation (13 atoms, 361 k-points, 6 steps): 11 s on 16 vCPUs (AMD EPYC).", "r²SCAN single point with band energies (13 atoms, 361 k-points, bands at 165 k-points): 10 s on 16 vCPUs (AMD EPYC).", "Together these used 9.2 vCPU-minutes."]}}